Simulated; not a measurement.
{"fragment": "CHCHC", "formula": "C3H2", "face": "ZrSi₂(021)", "about": "Part of a network of reactions for the thermal atomic layer deposition of ZrSi2 on itself. The slab was cut from the crystal at rev-vdW-DF2's lattice (a = 3.698, b = 14.789, c = 3.674 Å), and is 8.9 Å thick, with its lowest 56% of atoms held and Si outermost. In rev-vdW-DF2 it had the lowest surface energy, by only 2.8%, of 36 endings of 9 low-index faces that aren't polar, each in its smallest cell, at chemical potentials midway between those of the film's equilibria with its two neighbouring solids. In rev-vdW-DF2's tests of this slab with Cl, CO and an adatom, a finer k-mesh than the energies' moved an energy of adsorption by up to 0.02 eV (1.3%), a wider cell (where the site was the same) by 0.03 eV (2.3%), and more held layers by 0.10 eV (7.1%), where the percentages are of those energies' mean size. By rev-vdW-DF2's static energies this ending would take up more Si even at the film's Si-poor limit, so a lone fragment here binds to a face that would probably be partly covered.", "method": "Plane-wave PAW DFT. rev-vdW-DF2 made the structures and vibrations, from starts that learned potentials proposed, and r²SCAN+rVV10, optB88-vdW and RPBE are single points on those structures. optB88-vdW is close kin to rev-vdW-DF2, so their agreement shows little, and RPBE has no dispersion, so it binds large fragments too weakly. A star marks what is adsorbed. Each fragment is alone in its cell on a clean face, where a film that grows is crowded and rough. Energies are electronic, with no zero-point energy unless they say so. The slab is Zr18Si36, with its lowest 30 atoms held, in a cell of 0.92 nm² by 25 Å, with a dipole correction. Its k-mesh is 2×2 shifted for structures and 3×3 for energies, which are extrapolated from a Gaussian smearing of 0.2 eV. Each energy had a search for lower electronic states. rev-vdW-DF2's also tested for a magnet, and the other methods have spin only where it found one. Free molecules and solids were relaxed in rev-vdW-DF2 too, in cells and meshes of their own, and each method has one cutoff for them and the slab. Atoms count as bonded within 1.22 times the sum of their covalent radii plus 0.1 Å, and hollows of different stacking aren't told apart. Wavenumbers are with the slab held still, so by the reduced mass the stretch of a bond to one of its atoms is too low, by up to about half where that atom is much the lighter.", "search": "The learned potential PET-MAD relaxed 112 starts, which were made by docking it at random sites. It then tried 64 changes to the lowest. Another learned potential relaxed 144 more starts. DFT relaxed 2 of the proposed structures.", "known_errors": ["Against 9 binding energies of H, O and small molecules on Ru, Rh and Ir, derived from measurements, the mean absolute error was 0.33 eV (29% of the mean size) in rev-vdW-DF2, 0.49 (43%) in r²SCAN+rVV10, 0.33 (29%) in optB88-vdW and 0.29 (25%) in RPBE. In rev-vdW-DF2, all of them were too strong. RPBE's error is mostly that of NH₃ and two alkanes, which it binds too weakly or not at all. In rev-vdW-DF2, 7 differences between them of over 0.2 eV (0.61 on average) were 25% off, and 100% had the right sign. So rev-vdW-DF2 missed our pass mark (0.2 eV and 25%, with differences under 50% off and 85% right in sign). Trends between faces are barely tested. No measured case had a halogen, a precursor or a large ligand, or was on Mo or a compound.", "A random 75 early fragments were searched again, about three times as hard and from another seed. In rev-vdW-DF2 that found a state over 0.1 eV lower (3% of a mean formation energy) in 6 of them, by at most 0.8 eV. The larger ones among them had had about 50 to 65 starts on PET-MAD, where later ones have 112."], "first_starts_that_became_something_else_on_PET-MAD": {"cyclo[CCHCH]*": 5}, "formation_energy_eV": {"reaction": "3 CH4(g) → CHCHC* + 5 H2(g)", "rev-vdW-DF2": 2.86, "r²SCAN+rVV10": 3.3, "optB88-vdW": 2.85, "RPBE": 3.9, "range": "1.05 eV, 33% of their mean size (0.45 eV without RPBE)", "signs": "agree"}, "in_rev-vdW-DF2": {"bonded": "C to 1 Si and 2 Zr; C to 1 Zr; C to 1 Si and 1 Zr", "bonds_to_the_slab_Å": {"C1–Si(s)": [1.86], "C1–Zr(s)": [2.29, 2.34], "C2–Zr(s)": [2.5], "C4–Si(s)": [1.87], "C4–Zr(s)": [2.53]}, "own_bonds_Å": {"C1–C2": 1.42, "C2–H3": 1.1, "C2–C4": 1.41, "C4–H5": 1.1}, "bader_charge_e": -2.17, "bader_charges_e": {"C1": -1.3, "C2": -0.06, "H3": 0.04, "C4": -0.89, "H5": 0.04}, "work_function_eV": {"clean": 4.95, "with_it": 4.64}, "d_band_centre_of_the_bonded_atoms_when_clean_eV": 1.31, "largest_move_of_a_slab_atom_Å": 0.23, "wavenumbers_cm-1": "200 305 364 403 458 502 684 752 924 1088 1220 1281 1362 2956 3006", "poses_and_their_eV_above_it_on_the_structures_mesh": [["C to 1 Si and 2 Zr; C to 1 Zr; C to 1 Si and 1 Zr", 0.0], ["C to 2 Si and 2 Zr; C to 1 Si and 1 Zr; C to 1 Si and 2 Zr", 0.74]], "structure_Å": "C1 0.00 0.00 0.44; C2 -0.05 -1.16 1.26; H3 -0.68 -1.13 2.16; C4 0.44 -2.43 0.92; H5 0.11 -3.24 1.60; Zr(s) 1.16 1.34 -1.01; Zr(s) -0.87 -1.57 -1.06; Si(s) -1.48 1.09 0.12; Si(s) 1.44 -3.07 -0.52"}, "run_times": ["a search for a fragment's poses with the learned potential PET-MAD (59 atoms): 241 s on 16 vCPUs (AMD EPYC).", "relaxations with a learned potential, and not DFT (59 atoms): 17 s on one shared H100.", "rev-vdW-DF2 relaxation of a slab, 3 runs (54 to 59 atoms): 18 to 81 s each on 16 vCPUs (AMD EPYC, Intel Xeon).", "rev-vdW-DF2 single point on a slab, with a search for lower electronic states, 3 runs (54 to 59 atoms): 11 to 134 s each on 16 vCPUs (AMD EPYC).", "r²SCAN+rVV10 single point on a slab, with a search for lower electronic states, 2 runs (54 to 59 atoms): 105 to 106 s each on 16 vCPUs (Intel Xeon).", "optB88-vdW single point on a slab, with a search for lower electronic states, 2 runs (54 to 59 atoms): 50 to 51 s each on 16 vCPUs (Intel Xeon).", "RPBE single point on a slab, with a search for lower electronic states, 2 runs (54 to 59 atoms): 16 to 38 s each on 16 vCPUs (AMD EPYC, Intel Xeon).", "rev-vdW-DF2 force constants of an adsorbate by finite differences in the DFT code (59 atoms): 262 s on 16 vCPUs (AMD EPYC)."]}